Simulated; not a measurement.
{"formula": "TiCu6Zn", "space_group": "C2/m", "property": "optical response and colour of a metal", "method": {"name": "r²SCAN", "program": "dft", "known_error": "In our tests on 21 metals, its reflectance near 633 nm missed the measured one by 4 percentage points in the median, but by 19 to 28 in copper, TiN and AuAl₂, and in an earlier test by 38 in VN."}, "notes": ["The spectrum is that of independent particles, without local fields or spin–orbit coupling. The free electrons' damping isn't calculated, but taken as 0.1 eV. The transitions between bands are smeared by 0.1 eV, and their lifetimes, which would smooth peaks and dips, are left out.", "A reflectance is a flat surface's at normal incidence, and the colour is that of its mirror reflection in daylight. They and ε are means over polarisations. The film is free-standing and has that mean ε, and the sunlight is AM1.5G. The sphere is far smaller than the wavelength, and a value for a range is a mean over photon energy. The dip is the lowest clear local minimum from 390 to 750 nm, and its place is only rough.", "r²SCAN puts the filled d bands of Cu too high, so any transitions from them begin too low, in a true metal by some tenths of an eV.", "The lowest plasmon is taken as the first energy at which ε₁ rises through zero with an ε₂ under 2, or under 5 if that zero is sharp. The strongest peak of energy loss can lie far higher. Over 8 eV ε₁ often grazes zero, so the plasmon can be many eV wide, and another zero could have counted. Its energy hasn't been tested against measurement."], "values": {"unscreened_plasma_energy_of_free_electrons_eV": 3.99, "least_unscreened_plasma_energy_over_polarisations_eV": 2.87, "polarisation_of_plasmon_and_onset": "in the direction in which the crystal conducts best", "lowest_plasmon_eV": 12.29, "interband_onset_eV": null, "reflectance_percent": {"450 nm": 64, "550 nm": 61, "633 nm": 59, "650 nm": 59}, "permittivity_at_633_nm": {"ε1": 3.0, "ε2": 31}, "dip_in_reflectance": {"wavelength_nm": 700, "reflectance_percent": 57}, "interband_ε2": {"0.5 eV": 55, "0.75 eV": 46, "1 eV": 40, "1.25 eV": 39, "1.5 eV": 30, "2 eV": 30, "3 eV": 17, "5 eV": 6.6}, "colour_CIELAB": {"L*": 82, "a*": 0, "b*": -2, "C*": 2}, "sunlight_absorbed_by_an_opaque_piece_percent": 38, "daylight_through_a_10_nm_film_percent": 14, "width_of_hyperbolic_range_eV": 0.0, "absorption_of_a_small_sphere_in_water_um2_per_um3": {"400 to 700 nm": 10, "700 to 1350 nm": 4.0}, "mean_interband_ε2_from_800_to_2500_nm": 41}, "structure": {"cell": {"a": 8.198, "b": 3.677, "c": 7.246, "beta": 116.11}, "sites": [["Ti", "2a", 0, 0, 0], ["Cu", "4i", 0.2492, 0, 0.3793], ["Cu", "4i", 0.2518, 0, 0.8724], ["Cu", "4i", 0.4957, 0, 0.2522], ["Zn", "2c", 0, 0, 0.5]], "relaxed_in": "r²SCAN", "starting_structure": "a calculated one from the Alexandria database"}, "ground_state": {"method": "r²SCAN", "program": "dft", "energy_above_hull_meV_per_atom": 18, "magnetic_order": "none"}, "notes_on_the_results": {"notes": ["The free electrons' plasma energy is 3.99 eV (5.0 along b, 3.9 at 12° from a and 2.9 at 38° from c). The plasmon is given for light polarised in the direction in which the crystal conducts best. With the transitions between bands, the lowest plasmon lies at 12.29 eV, where that polarisation's ε₁ rises through zero and ε₂, with the free electrons' part, is 1.4.", "Up to 8 eV, the mean ε₂ of the transitions between bands has a local peak of 55 at 0.5 eV. For light polarised in the direction in which the crystal conducts best, the ε₂ of the transitions between bands is already over 1 at 0.3 eV, the lowest energy that is looked at, so no onset is given. A clear window, in which it stays under 1 just above the plasmon, is looked for only where the plasmon lies under 5 eV.", "At 633 nm, by axis, ε is −2.1 + 26i along b, 1.9 + 31i nearly perpendicular to the ab plane and 9.3 + 35i at 4° from a.", "The absorption of a small sphere of it in water has no strong, clear peak between 0.5 and 5 eV, but rises to 75 μm² per μm³ by 5 eV. The sphere's plasmon needs ε₁ near −3.5 and a small ε₂.", "From 0.3 eV, the lowest energy that is looked at, to 2.38 eV, ε₁ is negative for one polarisation and positive for another. But to count as hyperbolic it has to be larger in size than ε₂ in both, and no such range is 0.05 eV wide. Within that stretch it comes nearest at 1.52 eV, where ε is −12 + 29i along b and 11 + 27i along a."]}, "run_times": {"this_property": ["r²SCAN single point with independent-particle optics (8 atoms, 576 k-points, 288-point k-mesh for the optics, 107 bands, k·p interpolation between the k-points): 1.9 min on 4 vCPUs (Intel Xeon)."]}}